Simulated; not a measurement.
{"formula": "C10H10Cl2N2S2Zn", "space_group": "C2/c", "property": "band gap", "method": {"name": "HSE06, without phonons or spin–orbit coupling, but for the values that name the coupling", "program": "dft", "known_error": ""}, "notes": ["HSE06's band edges were sought on its k-mesh, at points where the ground state's bands lie at or near their edges, and where its own levels pointed to a narrower gap. So a place that symmetry doesn't fix is usually taken from those bands, and is only rough.", "Coordinates of k are in the reciprocal axes of the conventional cell."], "values": {"band_gap_eV": 3.29, "gap_type": "indirect", "valence_top_at": "near k = (0.5, 0, −0.48)", "conduction_bottom_at": "zone-boundary point k = (0, 1, 0)", "least_direct_gap_eV": 3.33, "least_direct_gap_at": "near k = (0.58, 0, −0.58)", "band_gap_with_spin_orbit_eV": 3.29}, "structure": {"cell": {"a": 9.179, "b": 11.3, "c": 13.427, "beta": 111}, "sites": [["N", "8f", 0.1231, 0.1949, 0.3775], ["H", "8f", 0.0397, 0.1877, 0.049], ["H", "8f", 0.0603, 0.4092, 0.0442], ["H", "8f", 0.1134, 0.4704, 0.8863], ["H", "8f", 0.1256, 0.1036, 0.3764], ["H", "8f", 0.216, 0.0701, 0.6928], ["Zn", "4e", 0, 0.8015, 0.25], ["C", "8f", 0.0203, 0.368, 0.4243], ["C", "8f", 0.0272, 0.2469, 0.4204], ["C", "8f", 0.1159, 0.4338, 0.3841], ["C", "8f", 0.2125, 0.3785, 0.3399], ["C", "8f", 0.2164, 0.2548, 0.3355], ["S", "8f", 0.1753, 0.3289, 0.7192], ["Cl", "8f", 0.116, 0.0835, 0.8965]], "relaxed_in": "r²SCAN+rVV10", "starting_structure": "a measured one from the Crystallography Open Database"}, "ground_state": {"method": "r²SCAN+rVV10", "program": "dft", "energy_above_hull_meV_per_atom": 202, "band_gap_eV": 2.59, "magnetic_order": "none"}, "notes_on_the_results": {"notes": ["Spin–orbit coupling doesn't change the gap in r²SCAN on this structure, and so is taken not to change HSE06's.", "The remaining notes are on the crystal's structure and ground state.", "Its volume ends 6% smaller than in the measured structure from which it began. The calculation leaves out thermal and zero-point expansion."]}, "run_times": {"this_property": ["HSE06 single point with band energies (54 atoms, 18 k-points, bands at 6 k-points): 33 s on 32 vCPUs (AMD EPYC).", "r²SCAN single point, 2 runs (54 atoms): 8 s (18 k-points) and 14 s (75 k-points) on 16 vCPUs (AMD EPYC).", "r²SCAN single point with band energies, 3 runs (54 atoms, 18 k-points): from 11 s (bands at 15 k-points) to 16 s (bands at 54 k-points) on 16 vCPUs (AMD EPYC), summing to 41 s.", "r²SCAN+SOC single point with band energies (54 atoms, 18 k-points, with a search for the band edges over many further k-points): 27 s on 16 vCPUs (AMD EPYC).", "Together these used 42 vCPU-minutes.", "Of these, the runs added for a study of the band edges with spin–orbit coupling (methods run: r²SCAN, r²SCAN+SOC) used 24 vCPU-minutes.", "A calculation may also rest on runs that weren't added for it."]}}